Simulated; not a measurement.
{"title": "Diffusion of Be through TaSi₂, by Si vacancies", "series": ["Be in silicides, on a non-metal's site", "Guests in TaSi₂, on the Si site"], "method": "Plane-wave PAW DFT in our DFT code, in a neutral periodic cell of the ideal crystal, of fixed size, at 0 K, with no zero-point energy or spin–orbit coupling. The learned potential PET-OMat-S 1.0 proposed starting structures, and gives none of the values. r²SCAN relaxed them with quicker settings: a 2×2×2 k-mesh, a smearing of 0.2 eV, coarser grids, larger cores for a host's late metals, and plane waves that fade out around 390 eV. r²SCAN's energies are single points at those structures, on a 5×5×5 mesh (interpolated from a coarser one) with that cutoff at 390 eV and a search for lower electronic and magnetic states, and are extrapolated from a smearing of 0.1 eV to none. PBEsol, RPBE and optB86b-vdW gave single points on the coarse mesh, with spin only where r²SCAN has moments and with those structures stretched to each one's own lattice, and take r²SCAN's correction for the mesh. Tantalum has 13 valence electrons.", "search": "The potential found 29 forms and tried 94 paths between them. r²SCAN then made 21 relaxations, screened the saddles that could matter by single points, and made 13 climbing-image elastic bands, from bent starts. No saddle's vibrations were calculated. The search allows one vacancy, within 5.5 Å of the guest, and at most one host atom on a wrong site, so it leaves out clusters of vacancies. This is diffusion through the perfect lattice, while in a real film grain boundaries are often much faster.", "definitions": "The migration barrier is the highest saddle of the lowest path found on which the guest can travel without end, over the defect's lowest form. The pair has to travel as a whole, so the vacancy must also get round the guest, or leave it and come back. A binding energy is positive where the two attract. The activation energies are the highest saddle over the lone guest on its site, with and without the cost of making the vacancy, and hold at low temperature while few guests are paired. But where a vacancy costs less than the binding energy, most guests on these sites are paired in equilibrium, so the one with equilibrium vacancies counts from the pair, and equals the migration barrier. Clusters aren't allowed for. A guest that prefers another sort of site has to pay that difference too. A removed host atom goes to a reservoir at either of two limits. Each is where the host meets that pure element (body-centred cubic Ta; diamond-cubic Si) or, if that comes first, where the other element's vacancies cost nothing. Each method has its own limits, which are named as in r²SCAN. These are outer bounds, which ignore antisites, the host's other compounds and any that the guest would form. A relaxation volume is by how much the defect would swell the crystal at a fixed shape (which the bulk modulus also assumes), and directions are on the conventional cell's three axes.", "known_errors": "Against measurements, the main method's activation energies with equilibrium vacancies, taken at a pure element's chemical potential or midway between the two and not at these records' narrower limits, were 51% off on average (2.25 eV, and at worst 101% too high, for Mo in MoSi₂) for 10 cases in TiC, ZrC, NbC, NiAl, MoSi₂, TiSi₂, CoSi₂ and TiN, and 9 were too high. That misses our mark for the values. The other functionals erred alike. The cell's size and the search's limits explain a part. The rest, which wasn't tested, is probably that real samples are off stoichiometry, and diffuse by clusters of defects or along boundaries. So diffusion in a real film may be many decades faster. The barrier wasn't checked apart from the other terms. In tests, a final mesh 1.6 times as dense moved 9 barriers by 0.01 eV on average (0.4% of their size, and 0.03 eV at most), and 21 vacancies' formation energies by 0.03 eV on average (1.4% of their size, and 0.13 eV at most). Cells of twice the size moved 14 barriers by 0.09 eV on average (3.0% of their size, and 0.39 eV at most), and 12 vacancies' formation energies by 0.07 eV on average (2.3% of their size, and 0.29 eV at most). VASP in our DFT code's place moved 7 barriers by 0.01 eV on average (0.3% of their size, and 0.02 eV at most), and 4 vacancies' formation energies by 0.01 eV on average (0.3% of their size, and 0.02 eV at most). The search can miss a lower path or form. Of 53 routes that a test searched again, twice as hard and with other potentials, 4 ended with a saddle or a resting form over 0.1 eV lower, and 2 with one that much higher, by up to 23% of the barrier. Binding energies are less sure in proportion. The denser mesh moved 7 of them by 0.03 eV on average (9% of their size, and 0.06 eV at most), and the larger cells moved 10 by 0.04 eV (10%, and 0.14 eV at most).", "host": {"name": "TaSi₂", "structure": "CrSi₂ type", "space_group": "P6_222 (180)", "r²SCAN lattice constants, Å": [4.777, 4.777, 6.556], "r²SCAN bulk modulus, GPa": 196, "supercell": "162 sites, at least 13.11 Å from their images", "formation energy, eV per atom": {"r²SCAN": -0.46, "PBEsol": -0.58, "RPBE": -0.44, "optB86b-vdW": -0.45}, "r²SCAN mean Bader charges, e": {"Ta": 0.94, "Si": -0.47}, "r²SCAN chemical potentials, in eV from the pure elements'": {"Ta-rich": {"Ta": 0.0, "Si": -0.69}, "Si-rich": {"Ta": -1.38, "Si": 0.0}}}, "values": {"migration barrier, eV": {"r²SCAN": 0.94, "PBEsol": 0.91, "RPBE": 0.85, "optB86b-vdW": 0.85}, "vacancy's formation energy, eV": {"against pure Si": {"r²SCAN": 1.99, "PBEsol": 2.31, "RPBE": 1.81, "optB86b-vdW": 1.97}, "Ta-rich": {"r²SCAN": 1.3, "PBEsol": 1.44, "RPBE": 1.15, "optB86b-vdW": 1.29}, "Si-rich": {"r²SCAN": 1.99, "PBEsol": 2.31, "RPBE": 1.81, "optB86b-vdW": 1.97}}, "activation energy with equilibrium vacancies, eV": {"Ta-rich": {"r²SCAN": 2.33, "PBEsol": 2.43, "RPBE": 2.09, "optB86b-vdW": 2.22}, "Si-rich": {"r²SCAN": 3.02, "PBEsol": 3.3, "RPBE": 2.76, "optB86b-vdW": 2.9}}, "binding energy of the lowest pair, eV": {"r²SCAN": -0.09, "PBEsol": -0.08, "RPBE": -0.09, "optB86b-vdW": -0.09}, "activation energy at a fixed concentration of vacancies, eV": {"r²SCAN": 1.03, "PBEsol": 0.99, "RPBE": 0.94, "optB86b-vdW": 0.94}, "r²SCAN binding energy of a pair 5.41 Å apart, eV": -0.09, "the path's highest hop that moves the guest": {"in which": "the guest moves 2.66 Å", "its top over the lowest pair, eV": {"r²SCAN": 0.86, "PBEsol": 0.87, "RPBE": 0.8, "optB86b-vdW": 0.78}}, "directions": "That barrier is for travel within the (0 0 1) plane or any equivalent. A vacancy that goes further than 5.5 Å from the guest wasn't tried, and might open more directions at that barrier.", "migration barrier in all three dimensions (an upper bound), eV": {"r²SCAN": 1.23, "PBEsol": 1.21, "RPBE": 1.14, "optB86b-vdW": 1.14}, "agreement": "r²SCAN, PBEsol, RPBE and optB86b-vdW put the migration barrier from 0.85 to 0.94 eV, a spread of 10% of r²SCAN's value."}, "rates": {"about": "Each is log₁₀ of a rate in s⁻¹, as ν exp(−E/kT) with that functional's energy. ν is 5.2 THz, the frequency in a sine-shaped well of the limiting hop's r²SCAN height, length and mass. That leaves out the entropy and the number of equivalent hops, which can add two or more decades, and an error of 0.1 eV is 0.75 decades at 400 °C.", "one pair's passages over the highest saddle": {"100 °C": {"r²SCAN": 0.1, "PBEsol": 0.5, "RPBE": 1.2, "optB86b-vdW": 1.3}, "400 °C": {"r²SCAN": 5.7, "PBEsol": 5.9, "RPBE": 6.3, "optB86b-vdW": 6.4}, "800 °C": {"r²SCAN": 8.3, "PBEsol": 8.5, "RPBE": 8.7, "optB86b-vdW": 8.7}}}, "the lowest form, in r²SCAN": {"form": "The guest is on a site of Si, 0.04 Å from its centre. Empty site: Si (5.4 Å from the guest).", "guest's nearest atoms' distances, Å": {"Si": [2.45, 2.46, 2.56, 2.71, 2.76, 3.15, 3.15], "Ta": [2.61, 2.61, 2.76, 2.77, 2.81]}, "guest's Bader charge, e": 1.13, "guest's Bader volume, Å³": 4.3, "guest's moment, μB": 0.0, "relaxation volume, Å³": -3.2, "atoms around the guest (x y z from it, Å)": "Si -1.11 0.62 2.10; Si -0.03 -1.27 -2.10; Si -2.22 -1.28 0.00; Ta 0.02 1.40 -2.20; Ta 1.22 -0.67 2.21; Si 2.38 -1.29 -0.01; Ta -2.37 1.41 -0.01; Si 0.10 2.76 0.04; Ta 0.03 -2.77 0.00; Ta 2.44 1.40 0.00; Si -1.16 -1.97 2.17; Si -2.29 -0.02 -2.17; Si 2.44 -0.01 -2.18; Si 1.22 2.20 2.17"}, "the highest saddle, in r²SCAN": {"on a hop in which": "an atom of Si moves 2.26 Å", "that atom's nearest atoms' distances, Å": {"Si": [2.42, 2.85, 2.98], "Ta": [2.47, 2.51, 2.87, 3.08], "Be": [2.5]}, "guest's nearest atoms' distances, Å": {"Si": [2.45, 2.5, 2.56, 2.58, 2.72, 3.13], "Ta": [2.58, 2.62, 2.76, 2.77, 2.83]}, "guest's moment, μB": 0.0, "relaxation volume, Å³": -1.9, "atoms around the guest (x y z from it, Å)": "Si -0.03 -1.29 -2.08; Si 0.59 1.97 1.41; Si -1.20 0.55 2.20; Ta 0.04 1.38 -2.18; Si -2.23 -1.30 0.02; Ta 1.20 -0.71 2.22; Si 2.38 -1.32 0.01; Ta -2.39 1.37 0.03; Ta 0.02 -2.77 0.03; Ta 2.49 1.35 -0.03; Si -2.28 -0.03 -2.14; Si -1.17 -2.00 2.20; Si 2.45 -0.04 -2.17"}, "path": {"about": "Energies here are r²SCAN's with the quicker settings, over form A, which is the lowest with the final ones. These hops can be repeated without end, and each round advances the guest by 2.39 Å along [0 1 0] on average.", "forms": {"A": {"energy, eV": 0.0, "form": "The guest is on a site of Si, 0.04 Å from its centre. Empty site: Si (5.4 Å from the guest)."}, "B": {"energy, eV": 0.13, "form": "The guest is on a site of Si, 0.1 Å from its centre. Empty site: Si (3.3 Å from the guest)."}, "C": {"energy, eV": 0.34, "form": "The guest is on a site of Si, 0.13 Å from its centre. Empty site: Si (2.7 Å from the guest)."}, "D": {"energy, eV": 0.15, "form": "The guest is on a site of Si, 0.04 Å from its centre. Empty site: Si (3.1 Å from the guest)."}, "E": {"energy, eV": 0.16, "form": "The guest is on a site of Si, 0.08 Å from its centre. Empty site: Si (2.7 Å from the guest)."}, "F": {"energy, eV": 0.52, "form": "The guest is on a site of Si, 0.09 Å from its centre. Empty site: Si (2.7 Å from the guest)."}}, "hops": [{"from": "A", "to": "B", "in which": "an atom of Si moves 2.48 Å", "top, eV": 0.76}, {"from": "B", "to": "C", "in which": "an atom of Si moves 2.42 Å", "top, eV": 0.61}, {"from": "C", "to": "D", "in which": "an atom of Si moves 2.38 Å", "top, eV": 0.61}, {"from": "D", "to": "E", "in which": "an atom of Si moves 2.32 Å", "top, eV": 0.74}, {"from": "E", "to": "D", "in which": "an atom of Si moves 2.32 Å", "top, eV": 0.74}, {"from": "D", "to": "C", "in which": "an atom of Si moves 2.38 Å", "top, eV": 0.61}, {"from": "C", "to": "B", "in which": "an atom of Si moves 2.42 Å", "top, eV": 0.61}, {"from": "B", "to": "F", "in which": "an atom of Si moves 2.26 Å", "top, eV": 0.93}, {"from": "F", "to": "F", "in which": "the guest moves 2.66 Å", "top, eV": 0.88}, {"from": "F", "to": "B", "in which": "an atom of Si moves 2.26 Å", "top, eV": 0.93}, {"from": "B", "to": "A", "in which": "an atom of Si moves 2.48 Å", "top, eV": 0.76}]}, "run_times": ["r²SCAN relaxation of the perfect supercell, in our DFT code (162 atoms): 145 s on 16 vCPUs (AMD EPYC).", "r²SCAN single points at the full cutoff, on the fine mesh with a search for lower electronic states, and on the coarse mesh, in our DFT code, 2 runs (161 to 162 atoms): 490 to 557 s each on 32 vCPUs (AMD EPYC).", "single points in PBEsol, RPBE, optB86b-vdW, in our DFT code, 2 runs (161 to 162 atoms): 177 to 196 s each on 8 vCPUs (AMD EPYC).", "relaxations of a reference crystal or molecule in each functional, in our DFT code, 8 runs (1 to 9 atoms): 5 to 43 s each on 8 vCPUs (AMD EPYC).", "a search for forms and paths with the learned potential PET-OMat-S 1.0, which only proposes structures (161 atoms): 1,347 s on 8 vCPUs (AMD EPYC).", "a stretch of the search for the lowest path, which is many r²SCAN relaxations and elastic bands, in our DFT code (161 atoms): 274 s on one H100.", "r²SCAN single points at the full cutoff, on the fine mesh with a search for lower electronic states, and on the coarse mesh, in our DFT code, 10 runs (161 to 162 atoms): 32 to 50 s each on one H100.", "single points in PBEsol, RPBE, optB86b-vdW, in our DFT code, 2 runs (161 to 162 atoms): 13 to 55 s each on one H100.", "a search for single sites' forms with the learned potential PET-OMat-S 1.0, which only proposes structures, 2 runs (161 to 162 atoms): 89 to 224 s each on 4 vCPUs (AMD EPYC, Intel Xeon).", "r²SCAN relaxations of one site, in our DFT code, 2 runs (161 to 162 atoms): 171 to 358 s each on 8 vCPUs (AMD EPYC, Intel Xeon 6975P-C)."]}